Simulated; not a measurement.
{"formula": "NdFeGe2", "space_group": "P-1", "property": "phonon-limited electrical resistivity", "method": {"name": "An attempt at harmonic phonons and their coupling to each spin's electrons by linear response in PBEsol, without spin–orbit coupling", "program": "our DFT code", "known_error": "It leaves out magnons and disorder of the spins, and in our tests it gave 0.24 to 0.79 times the measured resistivities of seven magnets that are ordered at 300 K, and Fe's current a polarisation of 21%, against 77% measured in a film (arXiv:2412.20531), but no crystal in those tests has 4f moments."}, "notes": ["It's in PBEsol since we don't run r²SCAN's linear response on magnets.", "The remaining notes are on the crystal's structure and ground state.", "Nd is calculated as trivalent, with its 4f electrons held in the core, so their moment and levels are left out. Its PAW file is pslibrary's, regenerated with an added f projector that was set by agreement with VASP.", "r²SCAN puts the magnetic metals Cr, Fe and Co too low in energy beside many of their compounds, so one that has been made can seem unstable, most of all where that element is among its competing phases.", "r²SCAN can give a metal moments that are too large, or that the real one lacks, and can choose the wrong order."], "caution": "The crystal's structure or ground state is in some doubt; see the notes after the results.", "structure": {"cell": {"a": 4.273, "b": 4.418, "c": 8.465, "alpha": 104.19, "beta": 90.04, "gamma": 90.24}, "sites": [["Nd", "2i", 0.2471, 0.1197, 0.2103], ["Fe", "2i", 0.2321, 0.3699, 0.622], ["Ge", "2i", 0.248, 0.445, 0.9075], ["Ge", "2i", 0.2633, 0.7961, 0.5]], "relaxed_in": "r²SCAN", "starting_structure": "a calculated one from the Materials Project"}, "values": {"resistivity_300K_microohm_cm": null}, "ground_state": {"method": "r²SCAN", "program": "our DFT code", "energy_above_hull_meV_per_atom": 52, "magnetic_order_without_4f_moments": "antiferromagnetic"}, "notes_on_the_results": {"notes": ["No value is given. PBEsol loses its moments, so the response would be of another state than the ground state's. Either state may be the real one.", "The remaining notes are on the crystal's structure and ground state.", "The crystal's relaxation began in space group Cmcm with 8 atoms in the primitive cell, and didn't keep that symmetry.", "Against the structure on which the magnetic orders were first compared, the lowest one's relaxation strains the crystal by up to 2.0% and shifts atoms by up to 0.27 Å."]}, "run_times": {"this_property": ["Our DFT code, PBEsol single point (16 atoms, 32 k-points, spin-polarised): 33 s on 4 vCPUs (Intel Xeon).", "Our DFT code, PBEsol single point, 2 runs (16 atoms, 288 k-points): 21 s and 40 s (spin-polarised) on 16 vCPUs.", "Our DFT code, PBEsol relaxation, 2 runs (16 atoms, 144 k-points): 1.9 min (7 steps) and 2.4 min (spin-polarised, 8 steps) on 16 vCPUs.", "Together these used 87 vCPU-minutes."]}}